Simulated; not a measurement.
{"formula": "HgInBr", "space_group": "P4/nmm", "property": "relaxed structure and formation energy", "method": {"name": "r²SCAN+rVV10", "program": "our DFT code"}, "notes": ["The values with spin–orbit coupling rest on a further run, with no atom moved. All the others leave it out. In our tests on six compounds, our DFT code and VASP differed by 0.01 eV per atom on average in the coupling's effect on the formation energy.", "The hull is built from a list of measured and predicted phases of these elements, in the same method. Most of those were relaxed by a learned potential and then loosely by DFT, which in a few left the potential's cell as it was.", "The states at the Fermi level are averaged over about 0.1 eV.", "Our list of phases has no other structure of this formula, so none was compared."], "caution": "Some of these results are doubtful; see the notes after them.", "structure": {"origin_choice": 2, "cell": {"a": 4.286, "c": 9.975}, "sites": [["Hg", "2c", 0.25, 0.25, -0.013], ["In", "2c", 0.25, 0.25, 0.3034], ["Br", "2c", 0.25, 0.25, 0.6113]], "relaxed_in": "r²SCAN+rVV10", "before_relaxation": {"source": "a calculated one from the Alexandria database", "space_group": "P4/nmm", "origin_choice": 2, "cell": {"a": 4.589, "c": 10.455}, "sites": [["Hg", "2c", 0.25, 0.25, 0.0293], ["In", "2c", 0.25, 0.25, 0.3374], ["Br", "2c", 0.25, 0.25, 0.6386]]}}, "values": {"formation_energy_eV_per_atom": -0.427, "energy_above_hull_meV_per_atom": 67, "cohesive_energy_eV_per_atom": 2.05, "band_gap_eV": 0.0, "states_at_fermi_level_per_eV_per_atom": 0.11, "unenhanced_sommerfeld_coefficient_mJ_per_K2_per_mol_of_atoms": 0.27, "density_g_per_cm3": 7.16, "volume_Å3_per_atom": 30.54, "magnetic_order": "none", "formation_energy_with_spin_orbit_eV_per_atom": -0.415, "band_gap_with_spin_orbit_eV": 0.0, "states_at_fermi_level_with_spin_orbit_per_eV_per_atom": 0.12, "dimensions_of_bonding": 3, "is_polar": false, "nearest_neighbours_Å": {"Hg–Hg": 3.04, "In–Br": 3.07}, "neighbours": {"Hg": "4 Hg at 3.04 Å and 1 In at 3.16 Å", "In": "5 Br (1 at 3.07 and 4 at 3.15 Å) and 1 Hg at 3.16 Å", "Br": "5 In (1 at 3.07 and 4 at 3.15 Å) [BrIn₅ square pyramid]"}, "lowest_mixture_of_other_formulas": [{"formula": "InBr", "space_group": "Cmcm", "share_of_atoms": 0.667, "formation_energy_eV_per_atom": -0.741, "structure_is_from": "the Materials Project"}, {"formula": "Hg", "share_of_atoms": 0.333}], "energy_above_that_mixture_meV_per_atom": 67}, "notes_on_the_results": {"notes": ["DFT reaches this structure both by itself and after a learned potential has taken the relaxation's first steps. No distortion of lower symmetry was looked for, except any that an order of spins or orbitals brings, so the crystal may be unstable against one.", "The crystal's relaxation moved far from the starting structure.", "Through its 5 Br, In shares edges with 8 In, and corners with 4 In (In–Br–In 149°). That count leaves out Hg.", "The formation energy is relative to solid Hg, fcc In and solid Br₂.", "No lower state came from starting with parallel spins.", "Its electrons could fill whole bands, but these overlap the next by at least 1.52 eV."], "on_the_method": {"known_error": "On compounds with a large volume per atom in our tests, it missed measured formation enthalpies by 0.06 eV per atom and volumes by 1.7% on average. Its competing phases and elements may have used any of our builds. Put on one zero, their energies agreed within 0.13 meV per atom in nine of ten, but about one magnetic run in fifty ended in another state."}}, "run_times": {"relaxation_and_ground_state": ["The learned potential PET-MAD, first guess at the structure, which DFT may not use (6 atoms): 11 s on 4 vCPUs (Intel Xeon).", "Our DFT code, r²SCAN+rVV10 single point, 5 runs (6 atoms): from 11 s (75 k-points, spin-polarised) to 16 s (192 k-points, spin-polarised, light settings) on 4 vCPUs (Intel Xeon), summing to 64 s.", "Our DFT code, r²SCAN+rVV10 relaxation, 4 runs (6 atoms): from 12 s (72 k-points, 5 steps) to 35 s (196 k-points, 10 steps) on 4 vCPUs (Intel Xeon), summing to 87 s.", "Our DFT code, r²SCAN+rVV10 relaxation (6 atoms, 486 k-points, 8 steps): 14 s on 16 vCPUs (Intel Xeon).", "Our DFT code, r²SCAN+rVV10 single point with band energies (6 atoms, 256 k-points, bands at 126 k-points): 5 s on 16 vCPUs (AMD EPYC).", "Our DFT code, r²SCAN+rVV10 single point with density of states (6 atoms, 147 k-points, 1,176-point k-mesh for the density of states): 19 s on 4 vCPUs (Intel Xeon).", "Our DFT code, r²SCAN+rVV10+SOC single point with density of states (6 atoms, 147 k-points, 1,176-point k-mesh for the density of states): 10 s on 16 vCPUs (AMD EPYC).", "Together these used 20 vCPU-minutes."]}}